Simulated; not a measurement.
{"subject": "A step of wet etching: the Si–N bond of SiF₃–NHSiH₃, attacked in water by water, with 4 further water molecules", "context": "The cluster is a free molecule that stands for one site of silicon nitride, with no lattice to hold it. The etchant is met in rinses and every aqueous bath. Clusters and etchants are crossed systematically, so this needn't be a workable etch, and one step's rate isn't a film's etch rate.", "cluster_smiles": "F[Si:1](F)(F)[NH:2][SiH3]", "etchant_smiles": "[OH2:3]", "numbered_atoms": "1 is the centre, 2 leaves it, and 3 or an atom like it attacks. Protons on N, O, S and halogens are free to move, so the names are of the starting forms.", "total_charge": 0, "method": {"search": "A learned potential (OrbMol-v2), with a correction for the solvent that we fitted to DFT, searched at random for the complexes, intermediates and saddles, with protons passing directly or by way of the other molecules. It kept only paths on which the named etchant breaks the named bond, though a water may bind the centre too, and which leave the cluster's other bonds whole. So an attack by another of the molecules, on another bond or on a capping group may be faster. Most of that search ran on a quicker network that we taught to copy the potential, which then refined the lowest. All structures are closed shells, so no path by way of radicals, or of the solid's own electrons and holes, was searched.", "structures_and_vibrations": "B3LYP-D4 in PySCF, in a C-PCM continuum of water with SMD's radii (but at least 2 Å for metals), then converged the lowest candidates, followed each saddle downhill to both its ends by relaxations in short steps, and gave the vibrations, by differences of its forces. Its basis is def2-SVP on H to F, and def2-TZVP on heavier atoms without the main groups' f functions, with diffuse functions on N, chalcogens and halogens. Every structure, vibration and energy here is from DFT or beyond. ", "energies": "Final energies are single points by PySCF, in the def2-TZVPD basis with density fitting, in SMD's continuum of water at 25 °C, with SMD18's radii for Br and I and at least 2 Å for each metal. Elements past Kr have def2's scalar-relativistic core potentials, and there is no other relativity, no spin–orbit coupling and no counterpoise correction. The second continuum is C-PCM, with 1.2 times the van der Waals radii (1.32 Å for H, and at least 2.4 Å for metals) and no surface tensions. The values in a vacuum are on the same structures. There most ions with two or more negative charges don't bind their last electrons, which only the basis holds in. CCSD(T) is a composite estimate of its basis limit in a vacuum, with ωB97M-V's solvation energy added: Hartree–Fock in quadruple zeta, MP2's correlation extrapolated from triple and quadruple zeta (both by PySCF), and Psi4's DLPNO-CCSD(T) less its local MP2 in triple zeta, with its normal cut-offs, but for a tight one on pairs and looser ones on triples. The bases are jun-cc-pV(n+d)Z for H, B to F and Al to Cl, cc-pwCVnZ for the d block, and aug-cc-pwCVnZ less its highest diffuse shell for the heavier p block, with core potentials from Cu on. The d block's outer cores and the heavier p block's d shells are correlated, and other cores are frozen. On 14 small reactions of ours, the local approximation was 0.014 eV (0.6% of their mean size) from canonical CCSD(T) on average, and at most 0.04 eV (3%), and bound every complex a little too weakly.", "charges_and_bond_orders": "Charges, Wiberg's bond orders (both in intrinsic atomic orbitals) and frontier levels are ωB97M-V's in SMD. Atoms are numbered by their lines in that point's own structure, and angles are in degrees.", "free_energies": "A free energy adds to each method's energy the zero-point and thermal terms of a rigid rotor and harmonic oscillator, with Grimme's free-rotor entropy for soft modes, at 1 mol/L. Each state is the lowest arrangement that was found for it, with no symmetry number or entropy of conformers, so values are for one bond. Changes of conformer and of hydrogen bonds, the moves of protons away from an intermediate's centre or within the reactants' and products' complexes, and a metal's uptake of water are all taken to be fast.", "barriers_and_rates": "The barrier is the largest rise in free energy along the path, from the separate reactants, their complex, or any intermediate that is reached before that rise's top. B3LYP-D4, with estimated thermal terms, judges which minima off the path are so reached. But where such a minimum seemed deep enough to raise the barrier, and its way in lay within about 30 kJ/mol of that top, ωB97M-V at 25 °C settles it for all methods. Every method's barrier is along the path that is lowest by ωB97M-V, which needn't be its own lowest. Rates are Eyring's, with no tunnelling or recrossing. The continuum is that of pure water at 25 °C at every temperature, which is a rough stand-in for a hot or concentrated bath, and its own entropy is counted in the energy. Bringing molecules together costs a gas's entropy here, so a barrier from the separate reactants probably grows too fast with temperature, by roughly 15 kJ/mol in 100 K, and these rates give no reliable activation energy."}, "known_errors": "These calculations missed their check against measurements, in every method. On 31 measured rates of molecules in water, ωB97M-V's barriers are 13 kJ/mol (17%) off on average, which is over a hundredfold in rate. It orders 49 of 53 clearly different pairs of molecules' rates rightly, but its differences are about as far off as the measured ones are large. Against 19 etch rates of Si, Ge and their compounds, each taken as one site's barrier, it's 27 kJ/mol (30%) off, and orders only 16 of 21 clear pairs rightly, so it doesn't predict selectivities. Its 22 activation energies are 30 kJ/mol (51%) too low on average. No molecule tested an oxidation, fluoride's attack on Si, or any bond of Si or Ge but Si–O, and nothing tested HfO₂, ZrO₂, a low-k film or any III–V compound but AlN. For Si–N bonds, ωB97M-V's barriers are 38 kJ/mol (40%) too low on average against six etch rates of silicon nitride, and they wrongly make it faster than silica in dilute HF. In our own tests, three new searches in place of the one, with an earlier and less thorough way of following them up, moved 102 barriers by 4 kJ/mol (6%) on average, 13 of them by over 10, and by at most 26. Converging and vibrating the structures again in a triple-zeta basis on every atom moved 21 smaller cases' barriers by 1.2 kJ/mol (1.4%) on average, and by at most 4. The forces leave out the grid's response. Adding it, on a finer grid, moved 34 structures' free energies by 0.3 kJ/mol on average (0.4% of a typical barrier), and by at most 3.", "separate_reactants": {"about": "The zero of every level is the cluster alone at 1 mol/L, and the etchant together with its waters at 11.1 mol/L, which is pure water's 55.3 shared among such clusters, each in the continuum.", "cluster": {"centre": "Si2", "centre's_charge": 2.09, "centre's_neighbours": [{"atoms": "Si2–N5", "group": "NH(Si), which leaves", "length_ang": 1.665, "bond_order": 0.86, "charge": -1.22, "hydrogen_bonds_accepted": 0}, {"atoms": "Si2–F1", "group": "F", "length_ang": 1.595, "bond_order": 0.65, "charge": -0.57, "hydrogen_bonds_accepted": 0, "angle_from_the_leaving_atom": 115}, {"atoms": "Si2–F3", "group": "F", "length_ang": 1.59, "bond_order": 0.65, "charge": -0.57, "hydrogen_bonds_accepted": 0, "angle_from_the_leaving_atom": 111}, {"atoms": "Si2–F4", "group": "F", "length_ang": 1.592, "bond_order": 0.65, "charge": -0.57, "hydrogen_bonds_accepted": 0, "angle_from_the_leaving_atom": 113}], "highest_filled_eV": -10.574, "lowest_empty_eV": 0.729, "imaginary_modes_counted_as_real_per_cm": ["52i"]}, "etchant_with_its_waters": {"molecules": "5 H₂O", "highest_filled_eV": -11.423, "imaginary_modes_counted_as_real_per_cm": ["6i"]}}, "mechanism": "associative: the centre takes a new group, and the bond breaks afterwards", "lowest_path_found": [{"point": "the reactants' complex", "molecules": "Si₂H₄NF₃ + 5 H₂O", "free_energy_at_25_C_kJ_per_mol": {"ωB97M-V": 22.0, "PBE0-D3(BJ)": 25.2, "r²SCAN-D4": 19.5, "LC-ωPBE-D3(BJ)": 25.3, "CCSD(T)": 27.6, "ωB97M-V in C-PCM": 28.6}, "energy_without_thermal_terms_by_ωB97M-V_kJ_per_mol": -30.3, "centre": "Si2", "centre's_charge": 2.05, "centre's_neighbours": [{"atoms": "Si2–N5", "group": "NH(Si), which leaves", "length_ang": 1.668, "bond_order": 0.86, "charge": -1.2, "hydrogen_bonds_accepted": 0}, {"atoms": "Si2–F1", "group": "F", "length_ang": 1.604, "bond_order": 0.63, "charge": -0.58, "hydrogen_bonds_accepted": 0, "angle_from_the_leaving_atom": 107}, {"atoms": "Si2–F3", "group": "F", "length_ang": 1.596, "bond_order": 0.64, "charge": -0.57, "hydrogen_bonds_accepted": 0, "angle_from_the_leaving_atom": 118}, {"atoms": "Si2–F4", "group": "F", "length_ang": 1.596, "bond_order": 0.65, "charge": -0.57, "hydrogen_bonds_accepted": 0, "angle_from_the_leaving_atom": 117}]}, {"point": "held point 1", "what": "No lower saddle was found for this part, in which Si2–O10 forms. In its place this is the structure relaxed with Si2–O10 held apart, from which DFT falls to the bonded side when it's let go.", "force_left_on_that_bond_eV_per_ang": 0.06, "free_energy_at_25_C_kJ_per_mol": {"ωB97M-V": 23.1, "PBE0-D3(BJ)": 27.1, "r²SCAN-D4": 20.7, "LC-ωPBE-D3(BJ)": 26.7, "CCSD(T)": 30.5, "ωB97M-V in C-PCM": 31.0}, "energy_without_thermal_terms_by_ωB97M-V_kJ_per_mol": -33.1, "centre": "Si2", "centre's_charge": 2.03, "centre's_neighbours": [{"atoms": "Si2–N5", "group": "NH(Si), which leaves", "length_ang": 1.675, "bond_order": 0.85, "charge": -1.2, "hydrogen_bonds_accepted": 0}, {"atoms": "Si2–F1", "group": "F", "length_ang": 1.618, "bond_order": 0.6, "charge": -0.59, "hydrogen_bonds_accepted": 0, "angle_from_the_leaving_atom": 103}, {"atoms": "Si2–F3", "group": "F", "length_ang": 1.6, "bond_order": 0.64, "charge": -0.57, "hydrogen_bonds_accepted": 0, "angle_from_the_leaving_atom": 120}, {"atoms": "Si2–F4", "group": "F", "length_ang": 1.599, "bond_order": 0.64, "charge": -0.57, "hydrogen_bonds_accepted": 0, "angle_from_the_leaving_atom": 120}, {"atoms": "Si2–O10", "group": "OH₂", "length_ang": 2.518, "bond_order": 0.14, "charge": -0.73, "hydrogen_bonds_accepted": 1, "angle_from_the_leaving_atom": 81}]}, {"point": "intermediate 1", "what": "an adduct", "molecules": "Si₂H₆NOF₃ + 4 H₂O", "free_energy_at_25_C_kJ_per_mol": {"ωB97M-V": 9.8, "PBE0-D3(BJ)": 9.3, "r²SCAN-D4": 1.0, "LC-ωPBE-D3(BJ)": 7.4, "CCSD(T)": 21.0, "ωB97M-V in C-PCM": 21.8}, "energy_without_thermal_terms_by_ωB97M-V_kJ_per_mol": -55.9, "centre": "Si2", "centre's_charge": 1.98, "centre's_neighbours": [{"atoms": "Si2–N5", "group": "NH(Si), which leaves", "length_ang": 1.723, "bond_order": 0.76, "charge": -1.19, "hydrogen_bonds_accepted": 1}, {"atoms": "Si2–F1", "group": "F", "length_ang": 1.637, "bond_order": 0.61, "charge": -0.6, "hydrogen_bonds_accepted": 0, "angle_from_the_leaving_atom": 123}, {"atoms": "Si2–F3", "group": "F", "length_ang": 1.688, "bond_order": 0.52, "charge": -0.65, "hydrogen_bonds_accepted": 0, "angle_from_the_leaving_atom": 93}, {"atoms": "Si2–F4", "group": "F", "length_ang": 1.694, "bond_order": 0.5, "charge": -0.64, "hydrogen_bonds_accepted": 0, "angle_from_the_leaving_atom": 92}, {"atoms": "Si2–O10", "group": "OH₂", "length_ang": 1.741, "bond_order": 0.55, "charge": -0.72, "hydrogen_bonds_accepted": 0, "angle_from_the_leaving_atom": 122}]}, {"point": "saddle 1", "what": "Between the two ends of its descents, H23 moves from O10 to O9.", "unstable_mode_per_cm": "492i", "that_mode_mostly_changes": ["O9–H23", "O10–H23"], "free_energy_at_25_C_kJ_per_mol": {"ωB97M-V": 7.4, "PBE0-D3(BJ)": 4.7, "r²SCAN-D4": -5.1, "LC-ωPBE-D3(BJ)": 3.4, "CCSD(T)": 21.5, "ωB97M-V in C-PCM": 19.7}, "energy_without_thermal_terms_by_ωB97M-V_kJ_per_mol": -51.8, "note": "By ωB97M-V, with the thermal terms, it lies under a neighbouring minimum, and so is no barrier from that side.", "centre": "Si2", "centre's_charge": 1.97, "centre's_neighbours": [{"atoms": "Si2–N5", "group": "NH(Si), which leaves", "length_ang": 1.729, "bond_order": 0.75, "charge": -1.19, "hydrogen_bonds_accepted": 1}, {"atoms": "Si2–F1", "group": "F", "length_ang": 1.641, "bond_order": 0.6, "charge": -0.6, "hydrogen_bonds_accepted": 0, "angle_from_the_leaving_atom": 123}, {"atoms": "Si2–F3", "group": "F", "length_ang": 1.697, "bond_order": 0.51, "charge": -0.65, "hydrogen_bonds_accepted": 0, "angle_from_the_leaving_atom": 92}, {"atoms": "Si2–F4", "group": "F", "length_ang": 1.703, "bond_order": 0.49, "charge": -0.64, "hydrogen_bonds_accepted": 0, "angle_from_the_leaving_atom": 91}, {"atoms": "Si2–O10", "group": "OH₂", "length_ang": 1.715, "bond_order": 0.59, "charge": -0.78, "hydrogen_bonds_accepted": 0, "angle_from_the_leaving_atom": 122}], "other_changing_bonds": [{"atoms": "O9–H23", "length_ang": 1.207, "bond_order": 0.42}, {"atoms": "O10–H23", "length_ang": 1.206, "bond_order": 0.41}]}, {"point": "intermediate 2", "what": "an adduct", "molecules": "Si₂H₅NOF₃⁻ + H₃O⁺ + 3 H₂O", "free_energy_at_25_C_kJ_per_mol": {"ωB97M-V": 9.3, "PBE0-D3(BJ)": 5.9, "r²SCAN-D4": -2.9, "LC-ωPBE-D3(BJ)": 6.2, "CCSD(T)": 22.4, "ωB97M-V in C-PCM": 22.3}, "energy_without_thermal_terms_by_ωB97M-V_kJ_per_mol": -62.4, "centre": "Si2", "centre's_charge": 1.96, "centre's_neighbours": [{"atoms": "Si2–N5", "group": "NH(Si), which leaves", "length_ang": 1.74, "bond_order": 0.73, "charge": -1.18, "hydrogen_bonds_accepted": 1}, {"atoms": "Si2–F1", "group": "F", "length_ang": 1.718, "bond_order": 0.48, "charge": -0.64, "hydrogen_bonds_accepted": 0, "angle_from_the_leaving_atom": 90}, {"atoms": "Si2–F3", "group": "F", "length_ang": 1.643, "bond_order": 0.59, "charge": -0.6, "hydrogen_bonds_accepted": 0, "angle_from_the_leaving_atom": 120}, {"atoms": "Si2–F4", "group": "F", "length_ang": 1.722, "bond_order": 0.47, "charge": -0.62, "hydrogen_bonds_accepted": 1, "angle_from_the_leaving_atom": 92}, {"atoms": "Si2–O9", "group": "OH", "length_ang": 1.678, "bond_order": 0.68, "charge": -0.87, "hydrogen_bonds_accepted": 1, "angle_from_the_leaving_atom": 124}]}, {"point": "saddle 2", "what": "Between the two ends of its descents, H25 moves from O11 to N5.", "unstable_mode_per_cm": "975i", "that_mode_mostly_changes": ["N5–H25", "O11–H25"], "free_energy_at_25_C_kJ_per_mol": {"ωB97M-V": 12.0, "PBE0-D3(BJ)": 5.6, "r²SCAN-D4": -3.0, "LC-ωPBE-D3(BJ)": 6.3, "CCSD(T)": 23.2, "ωB97M-V in C-PCM": 19.1}, "energy_without_thermal_terms_by_ωB97M-V_kJ_per_mol": -46.1, "centre": "Si2", "centre's_charge": 1.98, "centre's_neighbours": [{"atoms": "Si2–N5", "group": "NH(Si), which leaves", "length_ang": 1.796, "bond_order": 0.61, "charge": -1.08, "hydrogen_bonds_accepted": 1}, {"atoms": "Si2–F1", "group": "F", "length_ang": 1.721, "bond_order": 0.49, "charge": -0.62, "hydrogen_bonds_accepted": 1, "angle_from_the_leaving_atom": 90}, {"atoms": "Si2–F3", "group": "F", "length_ang": 1.633, "bond_order": 0.61, "charge": -0.59, "hydrogen_bonds_accepted": 0, "angle_from_the_leaving_atom": 119}, {"atoms": "Si2–F4", "group": "F", "length_ang": 1.691, "bond_order": 0.5, "charge": -0.63, "hydrogen_bonds_accepted": 0, "angle_from_the_leaving_atom": 89}, {"atoms": "Si2–O9", "group": "OH", "length_ang": 1.667, "bond_order": 0.71, "charge": -0.88, "hydrogen_bonds_accepted": 1, "angle_from_the_leaving_atom": 121}], "other_changing_bonds": [{"atoms": "N5–H25", "length_ang": 1.306, "bond_order": 0.41}, {"atoms": "O11–H25", "length_ang": 1.219, "bond_order": 0.42}]}, {"point": "intermediate 3", "what": "an adduct", "molecules": "Si₂H₆NOF₃ + 4 H₂O", "free_energy_at_25_C_kJ_per_mol": {"ωB97M-V": -10.5, "PBE0-D3(BJ)": -8.5, "r²SCAN-D4": -16.1, "LC-ωPBE-D3(BJ)": -11.7, "CCSD(T)": -3.0, "ωB97M-V in C-PCM": -5.7}, "energy_without_thermal_terms_by_ωB97M-V_kJ_per_mol": -79.9, "centre": "Si2", "centre's_charge": 2.0, "centre's_neighbours": [{"atoms": "Si2–N5", "group": "NH₂(Si), which leaves", "length_ang": 1.977, "bond_order": 0.43, "charge": -0.95, "hydrogen_bonds_accepted": 0}, {"atoms": "Si2–F1", "group": "F", "length_ang": 1.668, "bond_order": 0.56, "charge": -0.63, "hydrogen_bonds_accepted": 0, "angle_from_the_leaving_atom": 174}, {"atoms": "Si2–F3", "group": "F", "length_ang": 1.637, "bond_order": 0.59, "charge": -0.59, "hydrogen_bonds_accepted": 0, "angle_from_the_leaving_atom": 86}, {"atoms": "Si2–F4", "group": "F", "length_ang": 1.633, "bond_order": 0.59, "charge": -0.6, "hydrogen_bonds_accepted": 0, "angle_from_the_leaving_atom": 86}, {"atoms": "Si2–O11", "group": "OH", "length_ang": 1.638, "bond_order": 0.75, "charge": -0.91, "hydrogen_bonds_accepted": 1, "angle_from_the_leaving_atom": 93}]}, {"point": "held point 2", "what": "No lower saddle was found for this part, in which Si2–N5 breaks. In its place this is the structure relaxed with Si2–N5 held apart, from which DFT falls to the bonded side when it's let go.", "force_left_on_that_bond_eV_per_ang": 0.09, "free_energy_at_25_C_kJ_per_mol": {"ωB97M-V": -1.3, "PBE0-D3(BJ)": -1.7, "r²SCAN-D4": -10.4, "LC-ωPBE-D3(BJ)": 0.4, "CCSD(T)": 4.3, "ωB97M-V in C-PCM": 3.7}, "energy_without_thermal_terms_by_ωB97M-V_kJ_per_mol": -49.8, "centre": "Si2", "centre's_charge": 2.12, "centre's_neighbours": [{"atoms": "Si2–N5", "group": "NH₂(Si), which leaves", "length_ang": 3.417, "bond_order": 0, "charge": -1.03, "hydrogen_bonds_accepted": 0}, {"atoms": "Si2–F1", "group": "F", "length_ang": 1.595, "bond_order": 0.65, "charge": -0.58, "hydrogen_bonds_accepted": 0, "angle_from_the_leaving_atom": 174}, {"atoms": "Si2–F3", "group": "F", "length_ang": 1.589, "bond_order": 0.65, "charge": -0.57, "hydrogen_bonds_accepted": 0, "angle_from_the_leaving_atom": 72}, {"atoms": "Si2–F4", "group": "F", "length_ang": 1.588, "bond_order": 0.65, "charge": -0.57, "hydrogen_bonds_accepted": 0, "angle_from_the_leaving_atom": 72}, {"atoms": "Si2–O11", "group": "OH", "length_ang": 1.583, "bond_order": 0.85, "charge": -0.93, "hydrogen_bonds_accepted": 1, "angle_from_the_leaving_atom": 75}]}, {"point": "the products' complex", "molecules": "SiH₂O₂F₃⁻ + SiH₆N⁺ + 3 H₂O", "free_energy_at_25_C_kJ_per_mol": {"ωB97M-V": -42.0, "PBE0-D3(BJ)": -39.9, "r²SCAN-D4": -48.9, "LC-ωPBE-D3(BJ)": -43.4, "CCSD(T)": -32.5, "ωB97M-V in C-PCM": -37.4}, "energy_without_thermal_terms_by_ωB97M-V_kJ_per_mol": -113.6, "centre": "Si2", "centre's_charge": 1.99, "centre's_neighbours": [{"atoms": "Si2–N5", "group": "NH₃(Si), which leaves", "length_ang": 3.74, "bond_order": 0, "charge": -0.8, "hydrogen_bonds_accepted": 0}, {"atoms": "Si2–F1", "group": "F", "length_ang": 1.714, "bond_order": 0.49, "charge": -0.65, "hydrogen_bonds_accepted": 0}, {"atoms": "Si2–F3", "group": "F", "length_ang": 1.642, "bond_order": 0.59, "charge": -0.61, "hydrogen_bonds_accepted": 0}, {"atoms": "Si2–F4", "group": "F", "length_ang": 1.698, "bond_order": 0.51, "charge": -0.66, "hydrogen_bonds_accepted": 0}, {"atoms": "Si2–O7", "group": "OH", "length_ang": 1.667, "bond_order": 0.7, "charge": -0.9, "hydrogen_bonds_accepted": 1}, {"atoms": "Si2–O11", "group": "OH", "length_ang": 1.681, "bond_order": 0.67, "charge": -0.89, "hydrogen_bonds_accepted": 1}]}], "barrier": {"at_25_C_kJ_per_mol": {"ωB97M-V": 23.1, "PBE0-D3(BJ)": 27.1, "r²SCAN-D4": 20.7, "LC-ωPBE-D3(BJ)": 26.7, "CCSD(T)": 30.5, "ωB97M-V in C-PCM": 31.0}, "range_over_the_methods_kJ_per_mol": 10.3, "that_range_as_percent_of_ωB97M-V's_barrier": 45, "by_ωB97M-V_it_runs": "from the separate reactants to held point 1", "its_parts_by_ωB97M-V_kJ_per_mol": {"energy_in_a_vacuum": -35.8, "the_continuum": 2.8, "zero_point_energy": 7.3, "thermal_enthalpy": 0.0, "minus_T_times_entropy": 48.9}, "the_same_rise_by_the_structures'_B3LYP-D4_kJ_per_mol": 24.2}, "rates": [{"celsius": 25, "barrier_by_ωB97M-V_kJ_per_mol": 23.1, "log10_of_the_rate_per_second_in_pure_water": {"ωB97M-V": 8.8, "PBE0-D3(BJ)": 8.0, "r²SCAN-D4": 9.2, "LC-ωPBE-D3(BJ)": 8.1, "CCSD(T)": 7.5, "ωB97M-V in C-PCM": 7.4}}, {"celsius": 80, "barrier_by_ωB97M-V_kJ_per_mol": 32.6, "log10_of_the_rate_per_second_in_pure_water": {"ωB97M-V": 8.0, "PBE0-D3(BJ)": 7.4, "r²SCAN-D4": 8.4, "LC-ωPBE-D3(BJ)": 7.5, "CCSD(T)": 7.0, "ωB97M-V in C-PCM": 6.9}}, {"celsius": 160, "barrier_by_ωB97M-V_kJ_per_mol": 46.5, "log10_of_the_rate_per_second_in_pure_water": {"ωB97M-V": 7.4, "PBE0-D3(BJ)": 6.9, "r²SCAN-D4": 7.6, "LC-ωPBE-D3(BJ)": 6.9, "CCSD(T)": 6.5, "ωB97M-V in C-PCM": 6.4}}], "net_reaction": {"about": "That bond's reaction with the neutral reagent, between separate molecules in the continuum with no explicit water, each at 1 mol/L but for water, which is pure. Against eight measured equilibria, ωB97M-V's net reactions are 28 kJ/mol (109%) too favourable for the four in which HF replaces a borate's OH, and 6 (47%) off on average for the rest.", "smiles": "F[Si](F)(F)N[SiH3] + O >> N[SiH3] + O[Si](F)(F)F", "free_energy_at_25_C_kJ_per_mol": {"ωB97M-V": -30.4, "PBE0-D3(BJ)": -28.5, "r²SCAN-D4": -34.3, "LC-ωPBE-D3(BJ)": -26.5, "CCSD(T)": -30.7, "ωB97M-V in C-PCM": -35.9}, "energy_without_thermal_terms_by_ωB97M-V_kJ_per_mol": -14.7}, "other_saddles_or_held_points": {"about": "These are the structures' own B3LYP-D4 energies, with no thermal terms, above the reactants' complex. None is on the paths above.", "list": [{"between": ["an adduct", "an adduct"], "is_a_saddle": true, "energy_kJ_per_mol": -42.9, "changing_bonds_ang": ["O–H 1.13", "O–H 1.30"]}, {"between": ["intermediate 3", "an adduct"], "is_a_saddle": true, "energy_kJ_per_mol": -20.1, "changing_bonds_ang": ["Si–O 2.86"]}, {"between": ["the products' complex", "an adduct"], "is_a_saddle": true, "energy_kJ_per_mol": -10.7, "changing_bonds_ang": ["Si–N 2.97", "O–H 1.03", "O–H 1.55"]}, {"between": ["the reactants' complex", "intermediate 2"], "is_a_saddle": true, "energy_kJ_per_mol": 34.3, "changing_bonds_ang": ["Si–O 2.48"]}]}, "starts_in_the_search": 9409, "doubts": ["Some of these results are doubtful; see the notes after them."], "series": ["Si–NHSiH₃, with NH₂ or F on the centre, in which what changes is the number of F groups on the centre", "Si–NHSiH₃, with OH or F on the centre, in which what changes is the number of F groups on the centre", "SiF–NHSiH₃, with F or NHSiH₃ on the centre, in which what changes is the number of NHSiH₃ groups on the centre", "SiF₃ bound to N, in which what changes is the group that leaves", "SiF₃ bound to SiH₃ through a bridge, in which what changes is the bridge", "SiF₃–NHSiH₃ with each etchant"], "structures_ang": {"the separate cluster": ["F -2.493 -0.786 0.443", "Si -0.960 -1.150 0.191", "F -0.866 -1.523 -1.352", "F -0.737 -2.488 1.025", "N 0.131 0.044 0.590", "Si 0.981 1.204 -0.412", "H 0.312 0.137 1.595", "H 0.671 2.580 0.040", "H 0.517 0.998 -1.800", "H 2.444 0.985 -0.320"], "the reactants' complex": ["F -1.994 0.555 3.185", "Si -0.723 0.056 2.342", "F 0.492 0.370 3.329", "F -0.902 -1.530 2.323", "N -0.768 0.846 0.874", "Si -1.820 2.092 0.247", "O 0.634 -2.962 -0.406", "O 0.219 0.827 -2.408", "O -1.164 -1.444 -1.778", "O 1.558 -0.898 1.072", "O 2.427 0.912 -0.788", "H -0.038 0.553 0.223", "H -1.000 3.187 -0.322", "H -2.644 2.602 1.364", "H -2.707 1.560 -0.816", "H 1.298 -1.708 0.558", "H -0.027 -2.451 -0.942", "H 1.044 0.882 -1.863", "H 1.261 -3.320 -1.052", "H -1.851 -1.177 -1.149", "H -0.684 -0.606 -2.002", "H 0.522 0.815 -3.329", "H 2.172 -1.205 1.755", "H 2.491 1.773 -0.349", "H 2.204 0.272 -0.067"], "held point 1": ["F -2.068 1.868 2.409", "Si -0.685 1.140 1.987", "F -0.457 0.192 3.256", "F 0.335 2.367 2.088", "N -1.061 0.469 0.499", "Si -2.593 0.467 -0.346", "O 1.318 -2.462 0.734", "O 0.394 0.333 -2.561", "O 0.079 -2.228 -1.676", "O 1.542 0.108 1.427", "O 2.202 1.481 -0.864", "H -0.300 0.031 -0.019", "H -3.694 0.224 0.614", "H -2.540 -0.624 -1.344", "H -2.850 1.754 -1.040", "H 1.492 -0.870 1.230", "H 0.727 -2.951 1.326", "H 1.058 0.787 -1.982", "H 0.833 -2.407 -0.132", "H -0.879 -2.362 -1.606", "H 0.181 -1.299 -2.008", "H 0.781 0.349 -3.450", "H 2.172 0.203 2.157", "H 1.996 2.412 -0.689", "H 2.016 1.016 -0.012"], "intermediate 1": ["F -3.348 -0.539 0.621", "Si -1.819 -0.244 0.116", "F -2.362 1.072 -0.790", "F -1.243 -1.452 1.156", "N -1.108 -1.011 -1.253", "Si -0.380 -2.591 -1.297", "O 2.713 -0.357 0.571", "O 1.324 0.888 -1.447", "O 1.000 0.258 2.526", "O -0.928 0.893 1.088", "O -0.009 3.041 -0.064", "H -1.381 -0.630 -2.159", "H 0.869 -2.639 -0.498", "H -1.281 -3.669 -0.815", "H -0.043 -2.865 -2.717", "H 2.258 0.095 -0.186", "H 2.652 -1.302 0.364", "H 0.959 1.710 -1.060", "H 0.558 0.281 -1.484", "H 0.832 -0.518 3.085", "H 1.687 -0.028 1.857", "H -0.674 1.782 0.679", "H -0.146 0.578 1.734", "H -0.626 3.615 -0.546", "H 0.496 3.633 0.518"], "saddle 1": ["F -3.360 -0.535 0.606", "Si -1.818 -0.236 0.131", "F -2.363 1.074 -0.801", "F -1.274 -1.482 1.156", "N -1.097 -1.005 -1.240", "Si -0.373 -2.585 -1.275", "O 2.679 -0.308 0.587", "O 1.298 0.887 -1.432", "O 0.966 0.237 2.451", "O -0.941 0.861 1.115", "O 0.014 3.058 -0.078", "H -1.372 -0.629 -2.147", "H 0.863 -2.640 -0.457", "H -1.280 -3.668 -0.816", "H -0.011 -2.857 -2.690", "H 2.229 0.125 -0.188", "H 2.668 -1.256 0.382", "H 0.933 1.709 -1.044", "H 0.534 0.274 -1.457", "H 0.789 -0.547 2.997", "H 1.677 -0.029 1.769", "H -0.721 1.748 0.717", "H -0.018 0.515 1.809", "H -0.573 3.648 -0.577", "H 0.550 3.642 0.482"], "intermediate 2": ["F 1.974 -1.306 1.852", "Si 1.511 0.089 0.962", "F 2.981 0.758 1.264", "F 1.071 1.516 0.105", "N 1.274 -0.893 -0.455", "Si 1.952 -2.483 -0.688", "O -2.491 0.920 -0.630", "O -0.574 1.973 -1.986", "O 0.304 0.437 2.075", "O -2.000 1.766 1.721", "O -1.585 -1.469 -0.414", "H -1.762 -2.029 -1.186", "H 1.761 -2.816 -2.124", "H 3.403 -2.563 -0.385", "H 1.244 -3.502 0.123", "H -1.797 1.383 -1.225", "H -2.344 1.307 0.320", "H -0.656 2.922 -2.167", "H 0.115 1.893 -1.289", "H 1.141 -0.367 -1.320", "H 0.227 -0.211 2.791", "H -1.117 1.338 1.888", "H -1.841 2.723 1.756", "H -2.186 -0.061 -0.575", "H -0.606 -1.323 -0.414"], "saddle 2": ["F 0.851 -0.656 -2.010", "Si -0.808 -0.635 -1.553", "F -1.143 -1.618 -2.813", "F -2.434 -0.651 -1.089", "N -0.381 -1.378 0.025", "Si -1.485 -2.574 0.768", "O -1.733 2.323 0.568", "O 3.086 0.396 -0.793", "O -0.883 1.020 -1.734", "O 2.315 1.189 1.696", "O -0.214 0.469 1.738", "H 0.581 -1.734 0.011", "H -0.656 -3.364 1.706", "H -2.067 -3.463 -0.260", "H -2.542 -1.857 1.508", "H -1.507 2.000 -0.335", "H 2.302 0.045 -1.262", "H 3.423 1.105 -1.361", "H 0.744 0.788 1.744", "H -1.400 3.233 0.605", "H -0.058 1.437 -2.026", "H 2.445 2.146 1.778", "H 2.626 0.959 0.782", "H -0.772 1.233 1.406", "H -0.290 -0.411 0.898"], "intermediate 3": ["F -2.662 -0.284 1.849", "Si -1.770 -0.470 0.453", "F -2.737 -1.696 -0.037", "F -2.152 1.041 -0.034", "N -0.889 -0.665 -1.306", "Si -0.436 -2.330 -1.859", "O 1.994 -1.102 0.124", "O 1.408 1.157 -1.228", "O 0.533 1.347 2.845", "O 0.804 2.993 0.669", "O -0.385 -0.759 1.278", "H -0.075 -0.019 -1.346", "H -0.161 -3.158 -0.671", "H -1.590 -2.846 -2.620", "H 0.758 -2.213 -2.721", "H 2.690 -1.042 0.796", "H 0.491 -0.927 0.832", "H 2.022 -0.247 -0.370", "H 1.865 1.576 -1.972", "H 0.151 0.553 2.407", "H 0.670 2.455 1.489", "H 1.200 1.882 -0.581", "H -0.055 3.410 0.498", "H -0.129 1.618 3.500", "H -1.544 -0.273 -1.994"], "held point 2": ["F 0.998 -3.644 -2.181", "Si 0.664 -2.555 -1.064", "F -0.247 -3.316 -0.009", "F 2.069 -2.253 -0.388", "N 0.111 -0.444 1.565", "Si 1.666 0.024 2.136", "O -2.519 1.599 0.243", "O 1.328 1.228 -1.694", "O -0.053 2.733 0.133", "O -2.375 -0.513 -1.403", "O 0.004 -1.264 -1.700", "H 2.199 1.054 -1.305", "H 1.678 1.119 3.150", "H 2.485 0.485 0.989", "H 2.297 -1.163 2.767", "H -0.426 0.204 0.991", "H -2.658 1.349 1.169", "H -1.633 2.048 0.226", "H 0.461 2.217 -0.539", "H -0.066 3.642 -0.201", "H -0.512 -0.959 2.185", "H -2.442 0.248 -0.759", "H -2.932 -1.218 -1.037", "H -0.987 -0.972 -1.553", "H 0.891 0.350 -1.720"], "the products' complex": ["F -1.411 -0.989 -2.120", "Si -2.065 0.140 -1.010", "F -3.355 0.343 -2.005", "F -2.742 1.243 0.090", "N 1.652 -0.264 -0.965", "Si 1.537 -2.065 -1.226", "O -0.718 1.093 -1.243", "O 0.096 2.877 0.672", "O 1.419 0.652 1.675", "O -0.803 -0.623 2.529", "O -2.151 -1.046 0.178", "H 2.436 0.165 -1.474", "H 0.441 -2.532 -0.361", "H 2.844 -2.606 -0.804", "H 1.289 -2.274 -2.662", "H -1.341 -0.759 1.712", "H -0.572 1.830 -0.603", "H 0.714 3.539 0.328", "H 0.664 2.187 1.090", "H 1.763 -0.007 0.047", "H 2.095 0.657 2.369", "H -1.348 -0.059 3.099", "H 0.635 0.170 2.054", "H 0.773 0.249 -1.248", "H -1.852 -1.918 -0.121"]}, "notes_on_the_results": {"doubts": ["The highest point of the climb is held point 1, and no saddle, so the barrier is only a rough one."]}, "run_times": ["search by a learned potential (OrbMol-v2) plus a model of solvation (25 atoms): 771 s on 32 vCPUs (AMD EPYC).", "convergence of saddles, with the descents to their ends, by B3LYP-D4 in C-PCM water, in PySCF, 11 runs (25 atoms): 157 to 592 s each on 8 vCPUs (AMD EPYC, Intel Xeon).", "relaxation of the lowest candidates by B3LYP-D4 in C-PCM water, in PySCF, 6 runs (25 atoms): 305 to 462 s each on 8 vCPUs (AMD EPYC, Intel Xeon).", "vibrations by B3LYP-D4 in C-PCM water, in PySCF, 9 runs (25 atoms): 574 to 896 s each on 16 vCPUs (AMD EPYC, Intel Xeon).", "def2-TZVPD single points in PySCF, in four functionals in SMD water, and in ωB97M-V also in C-PCM and a vacuum, 17 runs (3 to 25 atoms): 18 to 944 s each on 4 vCPUs (AMD EPYC, Intel Xeon).", "search by a learned potential (OrbMol-v2) plus a model of solvation, 4 runs (3 to 10 atoms): 10 to 213 s each on 4 vCPUs (AMD EPYC).", "relaxation of the lowest candidates by B3LYP-D4 in C-PCM water, in PySCF, 5 runs (3 to 15 atoms): 16 to 165 s each on 4 vCPUs (AMD EPYC).", "vibrations by B3LYP-D4 in C-PCM water, in PySCF, 5 runs (3 to 15 atoms): 7 to 242 s each on 4 vCPUs (AMD EPYC).", "search by a learned potential (OrbMol-v2) plus a model of solvation (15 atoms): 538 s on 16 vCPUs (AMD EPYC)."]}